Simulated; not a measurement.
{"formula": "SrBi2O6", "space_group": "P6_3/mcm", "property": "effective masses", "method": {"name": "r²SCAN without spin–orbit coupling or phonons, as the bare bands' conductivity masses, averaged over each edge's carriers at 300 K", "program": "The DFT code and BoltzTraP2 26.3.1", "known_error": "In our tests against HSE06 with spin–orbit coupling, r²SCAN's mean masses were 8% off for the electrons of 12 semiconductors and 13% off for the holes of nine, which were mostly too light."}, "notes": ["A carrier's mass is the harmonic mean over directions.", "The distance to the next band is the least at one k-point, among the states within 0.1 eV of the edge.", "Spin–orbit coupling on its heavy atoms can change the masses markedly.", "The remaining notes are on the crystal's structure and ground state.", "The gap in r²SCAN is typically 20 to 30% too narrow, by our tests."], "caution": "The crystal's structure or ground state is in some doubt; see the notes after the results.", "structure": {"cell": {"a": 5.547, "c": 10.947}, "sites": [["Sr", "2a", 0, 0, 0.25], ["Bi", "4d", "1/3", "2/3", 0], ["O", "12k", 0.3694, 0, 0.1068]], "relaxed_in": "r²SCAN", "starting_structure": "a guess, made by putting other elements into another crystal's structure, and relaxing or resizing it with learned potentials"}, "values": {"electron_mass_mₑ": 0.47, "electron_masses_by_direction_mₑ": {"in the ab plane": 0.45, "along c": 0.5}, "electron_density_of_states_mass_mₑ": 0.45, "effective_density_of_conduction_states_at_300_K_per_cm3": 7.6e+18, "conduction_bottom_at": "Γ", "distance_to_the_next_conduction_band_eV": 0.71, "hole_mass_mₑ": 2.1, "hole_masses_by_direction_mₑ": {"in the ab plane": 3.7, "along c": 1.1}, "hole_density_of_states_mass_mₑ": 3.6, "effective_density_of_valence_states_at_300_K_per_cm3": 1.7e+20, "valence_top_at": "K", "distance_to_the_next_valence_band_eV": 0.09}, "ground_state": {"method": "r²SCAN", "program": "dft", "energy_above_hull_meV_per_atom": 31, "magnetic_order": "none"}, "notes_on_the_results": {"notes": ["The remaining notes are on the crystal's structure and ground state.", "Another structure of this formula, a measured one (COD 1544910) in space group P-31m, lies 10 meV per atom below the crystal."]}, "run_times": {"this_property": ["r²SCAN single point with band energies (18 atoms, 48 k-points, bands at 30 k-points): 13 s on 4 vCPUs (AMD EPYC).", "r²SCAN single point with band energies, 4 runs (18 atoms, 48 k-points): from 10 s (bands at 157 k-points) to 22 s (bands at 320 k-points) on 16 vCPUs (AMD EPYC), summing to 59 s.", "BoltzTraP2, band interpolation and Boltzmann transport (18 atoms, 8 bands, 322 irreducible k-points): 8 s on 4 vCPUs (AMD EPYC).", "Together these used 17 vCPU-minutes."]}}